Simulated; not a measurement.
{"formula": "Cu3N", "space_group": "Pm-3m", "property": "the band gap in LAK, TASK, mTASK or HLE17, semilocal stand-ins for a hybrid", "method": {"name": "a meta-GGA made for gaps, starting from the crystal as relaxed in r²SCAN", "program": "VASP 6.6.1", "settings": {"functional": "HLE17"}, "run_in": "HLE17", "in_general": "Each meta-GGA is self-consistent on the ground state's structure and magnetic order, without spin–orbit coupling. In our tests against measured gaps, mean errors for s–p semiconductors and wide-gap insulators were: TASK +0.1 and −0.5 eV, mTASK +0.4 and +0.5, LAK −0.2 and −2.4, HLE17 −0.3 and −1.7, and r²SCAN −0.6 and −2.5. All were low for oxides with empty d shells, and TASK averaged −0.7 in oxides and fluorides. VASP gives the levels, and our own scripts find the band edges. Any check in GPAW calls Libxc through a wrapper of our own for LAK and HLE17, and makes some of its PAW files afresh.", "caveats": ["HLE17's authors scaled its exchange and correlation empirically, partly to match semiconductors' measured band gaps, and this crystal may have been among those used."]}, "values": {"band_gap_in_HLE17_in_eV": 1.02, "excess_of_the_least_direct_gap_over_the_band_gap_in_HLE17_in_eV": 0.61}, "structure": {"cell": {"a": 3.788}, "sites": [["Cu", "3c", 0, 0.5, 0.5], ["N", "1b", 0.5, 0.5, 0.5]], "relaxed_in": "r²SCAN", "starting_structure": "a measured one from the Crystallography Open Database"}, "notes_on_the_results": {"notes": ["Band gap in HLE17, by VASP, on the structure that r²SCAN gave: 1.02 eV, indirect, from R to M. The least direct gap is 1.63 eV, at a point near k = (0.5, 0.5, 0.21). Here k is in the reciprocal axes of the conventional cell.", "Band gap in r²SCAN itself, by our DFT code in the ground state: 0.23 eV, indirect, from R to M."]}, "run_times": {"this_calculation": ["VASP, HLE17 ground state and band-edge search (4 atoms, 500 k-points): 2.1 min on 16 vCPUs (AMD EPYC)."]}}